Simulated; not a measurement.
{"formula": "Au7Sn2Ge2", "space_group": "C2/m", "property": "electric field gradients and quadrupole couplings", "method": {"name": "r²SCAN", "program": "dft", "known_error": "These runs use's own PAW data, which differ from the ground state's."}, "notes": ["The gradients are for atoms at rest. Vzz is the tensor's principal value of largest size. A coupling is the size of eQVzz/h, for the isotope's tabulated quadrupole moment Q (Stone, IAEA, INDC(NDS)-0833, 2021). A site's number counts its element's sites in the structure's order.", "Spin–orbit coupling is left out, which can move the gradients at and beside Au and Sn. In our tests it moved some heavy elements' by next to nothing, and Bi's in Bi₂Se₃ by over half."], "caution": "Some of these results are doubtful; see the notes after them.", "structure": {"cell": {"a": 8.824, "b": 7.369, "c": 7.34, "beta": 108.5}, "sites": [["Au", "2a", 0, 0, 0], ["Au", "4i", 0.5003, 0, 0.704], ["Au", "8j", 0.2134, 0.1949, 0.2987], ["Sn", "4i", 0.2872, 0, 0.9259], ["Ge", "4h", 0, 0.1799, 0.5]], "relaxed_in": "r²SCAN", "starting_structure": "a calculated one from the Alexandria database"}, "values": {"sites": {"Au1": {"Vzz_1e21_V_per_m2": -19.5, "asymmetry": 0.22, "Vzz_axis": "at 64° to its shortest bond (to Sn)", "isotope": "197Au", "quadrupole_coupling_size_MHz": 257, "highest_NQR_line_MHz": 130}, "Au2": {"Vzz_1e21_V_per_m2": 7.88, "asymmetry": 0.21, "Vzz_axis": "towards a neighbouring Sn", "isotope": "197Au", "quadrupole_coupling_size_MHz": 104, "highest_NQR_line_MHz": 52.5}, "Au3": {"Vzz_1e21_V_per_m2": 9.3, "asymmetry": 0.61, "Vzz_axis": "at 88° to its shortest bond (to Ge)", "isotope": "197Au", "quadrupole_coupling_size_MHz": 123, "highest_NQR_line_MHz": 65.2}, "Sn": {"Vzz_1e21_V_per_m2": -5.63, "asymmetry": 0.74}, "Ge": {"Vzz_1e21_V_per_m2": 6.12, "asymmetry": 0.61, "isotope": "73Ge", "quadrupole_coupling_size_MHz": 29.0, "highest_NQR_line_MHz": 4.68}}}, "ground_state": {"method": "r²SCAN", "program": "dft", "energy_above_hull_meV_per_atom": 108, "magnetic_order": "none"}, "notes_on_the_results": {"notes": ["By Löwdin's projections in the DFT code, Au1's d orbitals hold 9.70 electrons, and dxy + dx²−y² − (dxz + dyz)/2 − dz² is +0.03, with z along the axis of Vzz; Au2's d orbitals hold 9.67 electrons, and dxy + dx²−y² − (dxz + dyz)/2 − dz² is +0.01, with z along the axis of Vzz; Au3's d orbitals hold 9.67 electrons, and dxy + dx²−y² − (dxz + dyz)/2 − dz² is 0.00, with z along the axis of Vzz. These counts move charge from anions to cations, so they compare only between sites with like neighbours, and to about 0.03 electron. A positive imbalance makes Vzz more positive, but uneven p orbitals, which aren't counted, often outweigh it.", "The gradient at Au1, Au2 and Au3 is less sure than the known error says. Those of linear gold(I) were 11 to 38% too small, and those of square-planar gold(III) up to 1.9 mm/s off, most of all where the measured one is near zero.", "At Sn and Ge, a coarser mesh of k-points may change the gradient by up to a quarter, or by 0.04 × 10²¹ V/m² where it is small."]}, "run_times": {"this_property": ["r²SCAN single point with electric field gradients (11 atoms, 847 k-points): 23 s on 16 vCPUs (Intel Xeon).", "r²SCAN single point with electric field gradients on a coarser k-mesh as a check (11 atoms, 384 k-points): 89 s on 4 vCPUs (Intel Xeon).", "r²SCAN single point (11 atoms, 384 k-points): 29 s on 16 vCPUs (Intel Xeon).", "Together these used 20 vCPU-minutes."]}}